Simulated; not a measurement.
{"formula": "Cs3Mn2Br7", "space_group": "I4/mmm", "property": "altermagnetism and spin splitting", "method": {"name": "r²SCAN+U+rVV10 (U = 1.7 eV on Mn)", "program": "dft", "known_error": "Its classing of a given order agreed with a second analysis for all 137 antiferromagnets in our tests, so it is as sure as the calculated order and structure."}, "notes": ["The remaining notes are on the crystal's structure and ground state.", "In our tests on five chlorides and bromides, the gap in r²SCAN with a U was up to 1.5 eV too narrow.", "r²SCAN+U+rVV10 can choose the wrong magnetic order, or give one to a crystal that really has none."], "values": {"is_altermagnet": false, "largest_spin_moment_within_a_sphere_μB": 4.52}, "structure": {"cell": {"a": 5.381, "c": 28.224}, "sites": [["Cs", "2a", 0, 0, 0], ["Cs", "4e", 0, 0, 0.1817], ["Mn", "4e", 0, 0, 0.4029], ["Br", "2b", 0, 0, 0.5], ["Br", "4e", 0, 0, 0.309], ["Br", "8g", 0, 0.5, 0.0935]], "relaxed_in": "r²SCAN+U+rVV10 (U = 1.7 eV on Mn)", "starting_structure": "a calculated one from the Alexandria database"}, "ground_state": {"method": "r²SCAN+U+rVV10", "program": "dft", "energy_above_hull_meV_per_atom": 14, "magnetic_order": "antiferromagnetic"}, "notes_on_the_results": {"notes": ["In the calculated order, spins are opposed in all of the Mn–Mn pairs at 5.38 Å and in all at 5.48 Å. The real crystal's pattern can be another.", "It isn't an altermagnet, since a translation takes one spin's atoms to the other's, which makes the two spins' bands the same at every k-point. None of the orders that were searched is one."]}}